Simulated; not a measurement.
{"material": "amorphous Al₀.₅Si₀.₅O₁.₅N₀.₁₇ on GaN", "family": "amorphous insulators on GaN and silicon carbide", "design": {"channel": "GaN", "host": "Al", "guest": "Si", "share": 0.5, "nitrogen": 0.1}, "what": "one periodic stack of amorphous Al₀.₅Si₀.₅O₁.₅N₀.₁₇ and GaN(0001), with two interfaces", "formula": "Al24Ga120H18N128O81Si24", "method": "Quenched from the melt with the learned potential PET-MAD, and partly relaxed in r²SCAN with the channel's inner planes held. The barriers use this stack's line-up, HSE06 edges for the channel, and dielectric-dependent PBE0 edges for the vibrating glass. The channel is two mirrored halves, whose backs are capped with hydrogen and face each other across a gap.", "check_against_measurements": {"summary": "Barriers for holes were compared with 18 photoemission values from three groups, mostly of simple oxides on GaN. A change of insulator within one group's values was 0.63 eV off, against 1.03 eV for predicting no change, but among the metal oxides alone it was hardly better than predicting no change. Barriers for electrons failed the same check (1.6 eV off, no better than no change), and oxynitrides, the interface's own dipole and the other properties are unchecked.", "properties": {"barrier for holes": {"bar": "missed, with an error in a change of 0.63 eV, where 0.5 was allowed and predicting no change gives 1.03", "least_change_taken_as_resolved": "0.65 eV"}}, "failed": {"barrier for electrons": "an error in a change of 1.63 eV, against a bar of 0.50 and 1.60 for predicting no change"}}, "known_limit": "Against 12 measured cases on GaN and SiC, ten of this method's conduction edges were within about 0.8 eV, as often high as low. MgO's was about 3 eV too low, and that of an oxide of Al and Ti 1.5 eV too high. So a change in the barrier for electrons between insulators was no better than predicting none.", "caveats": ["By our own rule, a cell is partly crystallised if its cations' strongest Bragg peak is over half a perfect crystal's. Glassy ones have 0.15 to 0.4 of it, and some lie between.", "The hybrid's gaps of these glasses can miss those of real films by about 2 eV either way. Silica's is 9.9 eV against a measured 8.9 (Afanas'ev and Stesmans, 2000), and MgO's barriers on GaN are 2.3 eV for holes and 0.1 for electrons, against a measured 1.2 and 2.8 (Supardan and colleagues, 2019)."], "against_photoemission": "This very pair wasn't compared. In the check's Al₂O₃ on GaN, the insulator's conduction edge over the channel's valence edge is 0.13 eV above the median of 3 series of measurements (whose values span 0.8 eV), and the barrier for holes is within 0.1 eV of the median of 2 series of measurements (whose values span 0.8 eV). In the check's Al₀.₆₄Ti₀.₃₆O₁.₆₈ on GaN, the insulator's conduction edge over the channel's valence edge is 1.55 eV above one group's measured value, and the barrier for holes is 0.66 eV above one group's measured value. In the check's SiO₂ on GaN, the barrier for holes is within 0.1 eV of the median of 2 series of measurements (whose values span 1.2 eV). Nitrogen moves the valence edge, and this design may miss by another amount.", "quench_ps": 13.8, "partly_crystallised": false, "strongest_bragg_peak_of_the_cations": 0.215, "barriers_ev": {"electrons": 3.229, "holes": 1.104}, "r2scan_gap_at_one_k_point_ev": 0.86, "largest_force_left_ev_angstrom": 0.132, "structure_from_learned_potential": {"lattice_angstrom": [[9.567, 5.524, 0.0], [-9.567, 5.524, 0.0], [0.0, 0.0, 46.947]], "sites_fractional": [["Ga", 0.0147, 0.5036, 0.6025], ["Ga", 0.173, 0.8339, 0.5972], ["Ga", 0.0132, 0.0054, 0.5991], ["Ga", 0.1846, 0.3472, 0.5986], ["Ga", 0.3255, 0.658, 0.5965], ["Ga", 0.337, 0.1723, 0.6011], ["Ga", 0.5079, 0.5068, 0.5932], ["Ga", 0.6763, 0.8361, 0.5953], ["Ga", 0.518, 0.0077, 0.5972], ["Ga", 0.6754, 0.3439, 0.5992], ["Ga", 0.8421, 0.6697, 0.5958], ["Ga", 0.8244, 0.1609, 0.5964], ["N", 0.1662, 0.6665, 0.5825], ["N", 0.3443, 0.0046, 0.5861], ["N", 0.1735, 0.1711, 0.584], ["N", 0.3442, 0.5062, 0.5808], ["N", 0.5006, 0.8306, 0.5854], ["N", 0.5051, 0.3356, 0.5852], ["N", 0.6768, 0.6703, 0.582], ["N", 0.8442, 0.006, 0.5838], ["N", 0.6713, 0.1794, 0.5824], ["N", 0.8449, 0.5037, 0.5852], ["N", 0.0065, 0.8369, 0.5841], ["N", 0.0021, 0.3297, 0.5875], ["Ga", 0.1654, 0.6659, 0.5421], ["Ga", 0.3347, 0.001, 0.5434], ["Ga", 0.1678, 0.1672, 0.5431], ["Ga", 0.3337, 0.5003, 0.5408], ["Ga", 0.4988, 0.8322, 0.5427], ["Ga", 0.5, 0.3318, 0.5429], ["Ga", 0.6682, 0.6671, 0.541], ["Ga", 0.8364, 0.0017, 0.5422], ["Ga", 0.6671, 0.1688, 0.5415], ["Ga", 0.8355, 0.4999, 0.5433], ["Ga", 0.001, 0.8342, 0.5424], ["Ga", 0.001, 0.3339, 0.5438], ["N", 0.0, 0.5, 0.5287], ["N", 0.1667, 0.8333, 0.5287], ["N", 0.0, 0.0, 0.5287], ["N", 0.1667, 0.3333, 0.5287], ["N", 0.3333, 0.6667, 0.5287], ["N", 0.3333, 0.1667, 0.5287], ["N", 0.5, 0.5, 0.5287], ["N", 0.6667, 0.8333, 0.5287], ["N", 0.5, 0.0, 0.5287], ["N", 0.6667, 0.3333, 0.5287], ["N", 0.8333, 0.6667, 0.5287], ["N", 0.8333, 0.1667, 0.5287], ["Ga", 0.0, 0.5, 0.487], ["Ga", 0.1667, 0.8333, 0.487], ["Ga", 0.0, 0.0, 0.487], ["Ga", 0.1667, 0.3333, 0.487], ["Ga", 0.3333, 0.6667, 0.487], ["Ga", 0.3333, 0.1667, 0.487], ["Ga", 0.5, 0.5, 0.487], ["Ga", 0.6667, 0.8333, 0.487], ["Ga", 0.5, 0.0, 0.487], ["Ga", 0.6667, 0.3333, 0.487], ["Ga", 0.8333, 0.6667, 0.487], ["Ga", 0.8333, 0.1667, 0.487], ["N", 0.1667, 0.6667, 0.4734], ["N", 0.3333, 1.0, 0.4734], ["N", 0.1667, 0.1667, 0.4734], ["N", 0.3333, 0.5, 0.4734], ["N", 0.5, 0.8333, 0.4734], ["N", 0.5, 0.3333, 0.4734], ["N", 0.6667, 0.6667, 0.4734], ["N", 0.8333, 1.0, 0.4734], ["N", 0.6667, 0.1667, 0.4734], ["N", 0.8333, 0.5, 0.4734], ["N", 0.0, 0.8333, 0.4734], ["N", 1.0, 0.3333, 0.4734], ["Ga", 0.1667, 0.6667, 0.4317], ["Ga", 0.3333, 1.0, 0.4317], ["Ga", 0.1667, 0.1667, 0.4317], ["Ga", 0.3333, 0.5, 0.4317], ["Ga", 0.5, 0.8333, 0.4317], ["Ga", 0.5, 0.3333, 0.4317], ["Ga", 0.6667, 0.6667, 0.4317], ["Ga", 0.8333, 1.0, 0.4317], ["Ga", 0.6667, 0.1667, 0.4317], ["Ga", 0.8333, 0.5, 0.4317], ["Ga", 0.0, 0.8333, 0.4317], ["Ga", 1.0, 0.3333, 0.4317], ["N", 0.0, 0.5, 0.418], ["N", 0.1667, 0.8333, 0.418], ["N", 0.0, 0.0, 0.418], ["N", 0.1667, 0.3333, 0.418], ["N", 0.3333, 0.6667, 0.418], ["N", 0.3333, 0.1667, 0.418], ["N", 0.5, 0.5, 0.418], ["N", 0.6667, 0.8333, 0.418], ["N", 0.5, 0.0, 0.418], ["N", 0.6667, 0.3333, 0.418], ["N", 0.8333, 0.6667, 0.418], ["N", 0.8333, 0.1667, 0.418], ["Ga", 0.0, 0.5, 0.3764], ["Ga", 0.1667, 0.8333, 0.3764], ["Ga", 0.0, 0.0, 0.3764], ["Ga", 0.1667, 0.3333, 0.3764], ["Ga", 0.3333, 0.6667, 0.3764], ["Ga", 0.3333, 0.1667, 0.3764], ["Ga", 0.5, 0.5, 0.3764], ["Ga", 0.6667, 0.8333, 0.3764], ["Ga", 0.5, 0.0, 0.3764], ["Ga", 0.6667, 0.3333, 0.3764], ["Ga", 0.8333, 0.6667, 0.3764], ["Ga", 0.8333, 0.1667, 0.3764], ["N", 0.1667, 0.6667, 0.3627], ["N", 0.3333, 1.0, 0.3627], ["N", 0.1667, 0.1667, 0.3627], ["N", 0.3333, 0.5, 0.3627], ["N", 0.5, 0.8333, 0.3627], ["N", 0.5, 0.3333, 0.3627], ["N", 0.6667, 0.6667, 0.3627], ["N", 0.8333, 1.0, 0.3627], ["N", 0.6667, 0.1667, 0.3627], ["N", 0.8333, 0.5, 0.3627], ["N", 0.0, 0.8333, 0.3627], ["N", 1.0, 0.3333, 0.3627], ["H", 0.3333, 1.0, 0.341], ["H", 0.1667, 0.1667, 0.341], ["H", 0.3333, 0.5, 0.341], ["H", 0.5, 0.8333, 0.341], ["H", 0.6667, 0.6667, 0.341], ["H", 0.6667, 0.1667, 0.341], ["H", 0.8333, 0.5, 0.341], ["H", 0.0, 0.8333, 0.341], ["H", 1.0, 0.3333, 0.341], ["Ga", 0.0021, 0.5006, 0.0061], ["Ga", 0.1621, 0.8385, 0.9982], ["Ga", 0.9994, 0.0021, 0.0045], ["Ga", 0.168, 0.3332, 0.9987], ["Ga", 0.3376, 0.6743, 0.996], ["Ga", 0.3328, 0.1684, 0.0027], ["Ga", 0.5046, 0.4999, 0.0005], ["Ga", 0.6699, 0.8326, 0.0019], ["Ga", 0.5082, 0.9965, 0.9997], ["Ga", 0.6616, 0.3307, 0.002], ["Ga", 0.8349, 0.6733, 0.9996], ["Ga", 0.8365, 0.1728, 0.0009], ["N", 0.1683, 0.6708, 0.0116], ["N", 0.3375, 0.9988, 0.0117], ["N", 0.1667, 0.1707, 0.0152], ["N", 0.3362, 0.5044, 0.0106], ["N", 0.5, 0.8301, 0.0144], ["N", 0.5022, 0.3357, 0.0161], ["N", 0.6688, 0.6644, 0.0149], ["N", 0.8306, 0.0055, 0.0147], ["N", 0.6689, 0.1691, 0.0143], ["N", 0.8329, 0.5013, 0.0115], ["N", 0.9987, 0.8319, 0.0159], ["N", 0.0027, 0.3355, 0.0152], ["Ga", 0.1695, 0.6695, 0.055], ["Ga", 0.3341, 0.9994, 0.0545], ["Ga", 0.1669, 0.1679, 0.0561], ["Ga", 0.334, 0.5013, 0.0539], ["Ga", 0.4996, 0.8326, 0.0553], ["Ga", 0.5003, 0.3341, 0.0565], ["Ga", 0.667, 0.6661, 0.0558], ["Ga", 0.8322, 0.0005, 0.056], ["Ga", 0.6667, 0.1662, 0.0557], ["Ga", 0.832, 0.5007, 0.0556], ["Ga", 0.9999, 0.8324, 0.0562], ["Ga", 0.0005, 0.332, 0.0564], ["N", 0.0, 0.5, 0.069], ["N", 0.1667, 0.8333, 0.069], ["N", 0.0, 0.0, 0.069], ["N", 0.1667, 0.3333, 0.069], ["N", 0.3333, 0.6667, 0.069], ["N", 0.3333, 0.1667, 0.069], ["N", 0.5, 0.5, 0.069], ["N", 0.6667, 0.8333, 0.069], ["N", 0.5, 0.0, 0.069], ["N", 0.6667, 0.3333, 0.069], ["N", 0.8333, 0.6667, 0.069], ["N", 0.8333, 0.1667, 0.069], ["Ga", 0.0, 0.5, 0.1106], ["Ga", 0.1667, 0.8333, 0.1106], ["Ga", 0.0, 0.0, 0.1106], ["Ga", 0.1667, 0.3333, 0.1106], ["Ga", 0.3333, 0.6667, 0.1106], ["Ga", 0.3333, 0.1667, 0.1106], ["Ga", 0.5, 0.5, 0.1106], ["Ga", 0.6667, 0.8333, 0.1106], ["Ga", 0.5, 0.0, 0.1106], ["Ga", 0.6667, 0.3333, 0.1106], ["Ga", 0.8333, 0.6667, 0.1106], ["Ga", 0.8333, 0.1667, 0.1106], ["N", 0.1667, 0.6667, 0.1243], ["N", 0.3333, 1.0, 0.1243], ["N", 0.1667, 0.1667, 0.1243], ["N", 0.3333, 0.5, 0.1243], ["N", 0.5, 0.8333, 0.1243], ["N", 0.5, 0.3333, 0.1243], ["N", 0.6667, 0.6667, 0.1243], ["N", 0.8333, 1.0, 0.1243], ["N", 0.6667, 0.1667, 0.1243], ["N", 0.8333, 0.5, 0.1243], ["N", 0.0, 0.8333, 0.1243], ["N", 1.0, 0.3333, 0.1243], ["Ga", 0.1667, 0.6667, 0.166], ["Ga", 0.3333, 1.0, 0.166], ["Ga", 0.1667, 0.1667, 0.166], ["Ga", 0.3333, 0.5, 0.166], ["Ga", 0.5, 0.8333, 0.166], ["Ga", 0.5, 0.3333, 0.166], ["Ga", 0.6667, 0.6667, 0.166], ["Ga", 0.8333, 1.0, 0.166], ["Ga", 0.6667, 0.1667, 0.166], ["Ga", 0.8333, 0.5, 0.166], ["Ga", 0.0, 0.8333, 0.166], ["Ga", 1.0, 0.3333, 0.166], ["N", 0.0, 0.5, 0.1796], ["N", 0.1667, 0.8333, 0.1796], ["N", 0.0, 0.0, 0.1796], ["N", 0.1667, 0.3333, 0.1796], ["N", 0.3333, 0.6667, 0.1796], ["N", 0.3333, 0.1667, 0.1796], ["N", 0.5, 0.5, 0.1796], ["N", 0.6667, 0.8333, 0.1796], ["N", 0.5, 0.0, 0.1796], ["N", 0.6667, 0.3333, 0.1796], ["N", 0.8333, 0.6667, 0.1796], ["N", 0.8333, 0.1667, 0.1796], ["Ga", 0.0, 0.5, 0.2213], ["Ga", 0.1667, 0.8333, 0.2213], ["Ga", 0.0, 0.0, 0.2213], ["Ga", 0.1667, 0.3333, 0.2213], ["Ga", 0.3333, 0.6667, 0.2213], ["Ga", 0.3333, 0.1667, 0.2213], ["Ga", 0.5, 0.5, 0.2213], ["Ga", 0.6667, 0.8333, 0.2213], ["Ga", 0.5, 0.0, 0.2213], ["Ga", 0.6667, 0.3333, 0.2213], ["Ga", 0.8333, 0.6667, 0.2213], ["Ga", 0.8333, 0.1667, 0.2213], ["N", 0.1667, 0.6667, 0.2349], ["N", 0.3333, 1.0, 0.2349], ["N", 0.1667, 0.1667, 0.2349], ["N", 0.3333, 0.5, 0.2349], ["N", 0.5, 0.8333, 0.2349], ["N", 0.5, 0.3333, 0.2349], ["N", 0.6667, 0.6667, 0.2349], ["N", 0.8333, 1.0, 0.2349], ["N", 0.6667, 0.1667, 0.2349], ["N", 0.8333, 0.5, 0.2349], ["N", 0.0, 0.8333, 0.2349], ["N", 1.0, 0.3333, 0.2349], ["H", 0.3333, 1.0, 0.2566], ["H", 0.1667, 0.1667, 0.2566], ["H", 0.3333, 0.5, 0.2566], ["H", 0.5, 0.8333, 0.2566], ["H", 0.6667, 0.6667, 0.2566], ["H", 0.6667, 0.1667, 0.2566], ["H", 0.8333, 0.5, 0.2566], ["H", 0.0, 0.8333, 0.2566], ["H", 1.0, 0.3333, 0.2566], ["O", 0.5327, 0.9014, 0.8083], ["O", 0.4387, 0.0476, 0.8224], ["O", 0.8522, 0.643, 0.7296], ["Al", 0.698, 0.8923, 0.8696], ["Si", 0.7048, 0.5045, 0.7212], ["O", 0.3556, 0.7391, 0.959], ["O", 0.3822, 0.4846, 0.8346], ["O", 0.0736, 0.9481, 0.8082], ["O", 0.1406, 0.7355, 0.9133], ["N", 0.887, 0.0203, 0.8737], ["Si", 0.9812, 0.859, 0.9502], ["Al", 0.4102, 0.4885, 0.7062], ["O", 0.811, 0.6534, 0.637], ["O", 0.3493, 0.1452, 0.6404], ["Si", 0.0038, 0.037, 0.7931], ["Si", 0.5494, 0.2591, 0.7615], ["Si", 0.5337, 0.0249, 0.8941], ["O", 0.513, 0.8448, 0.6644], ["Si", 0.8086, 0.0561, 0.7107], ["O", 0.6608, 0.1456, 0.912], ["O", 0.4582, 0.8816, 0.9141], ["O", 0.4545, 0.6783, 0.7106], ["O", 0.9681, 0.1417, 0.9266], ["O", 0.1733, 0.1646, 0.6803], ["Si", 0.2938, 0.3633, 0.861], ["Si", 0.8906, 0.9973, 0.9087], ["Al", 0.0506, 0.7053, 0.8822], ["N", 0.5215, 0.6501, 0.7962], ["O", 0.7646, 0.1749, 0.8233], ["O", 0.0777, 0.3534, 0.6806], ["Si", 0.9961, 0.6479, 0.7175], ["Si", 0.376, 0.9021, 0.8053], ["Si", 0.7157, 0.5253, 0.8801], ["O", 0.251, 0.3389, 0.7222], ["Si", 0.6951, 0.6952, 0.6482], ["Al", 0.0004, 0.1643, 0.852], ["O", 0.2862, 0.6056, 0.9004], ["Si", 0.4876, 0.3181, 0.9494], ["O", 0.7179, 0.4669, 0.6872], ["O", 0.8771, 0.5816, 0.883], ["O", 0.3316, 0.5113, 0.6732], ["Al", 0.0835, 0.5946, 0.8244], ["O", 0.1706, 0.786, 0.6341], ["O", 0.6664, 0.0533, 0.6278], ["Si", 0.0, 0.2881, 0.9399], ["O", 0.2042, 0.9441, 0.6777], ["O", 0.7333, 0.905, 0.7258], ["Si", 0.199, 0.0654, 0.6577], ["O", 0.2197, 0.5345, 0.6259], ["O", 0.4423, 0.3222, 0.7674], ["O", 0.4272, 0.0677, 0.8825], ["O", 0.742, 0.1541, 0.7224], ["O", 0.321, 0.2352, 0.8597], ["O", 0.9727, 0.4924, 0.7251], ["O", 0.5545, 0.4848, 0.9615], ["Al", 0.8366, 0.3363, 0.738], ["O", 0.6228, 0.362, 0.8731], ["O", 0.6146, 0.2833, 0.9622], ["O", 0.7, 0.828, 0.8346], ["Al", 0.5714, 0.3159, 0.6682], ["Al", 0.6648, 0.8479, 0.799], ["O", 0.3456, 0.2274, 0.9668], ["Si", 0.0955, 0.8469, 0.8287], ["O", 0.5069, 0.6638, 0.9271], ["Al", 0.7986, 0.5585, 0.8174], ["O", 0.1147, 0.1221, 0.7676], ["O", 0.4551, 0.1071, 0.7456], ["O", 0.6525, 0.7883, 0.9646], ["Al", 0.1154, 0.4704, 0.8852], ["O", 0.0213, 0.1494, 0.8168], ["Al", 0.6796, 0.1745, 0.9473], ["N", 0.1308, 0.3353, 0.8653], ["O", 0.8542, 0.2436, 0.9613], ["O", 0.8761, 0.2979, 0.7716], ["O", 0.3275, 0.8621, 0.774], ["O", 0.8743, 0.4432, 0.8163], ["O", 0.8372, 0.9381, 0.7853], ["O", 0.6865, 0.3744, 0.6385], ["Al", 0.2572, 0.2799, 0.7592], ["O", 0.6302, 0.2543, 0.7905], ["O", 0.6731, 0.5882, 0.907], ["Si", 0.4111, 0.7826, 0.692], ["Al", 0.148, 0.5099, 0.6604], ["Si", 0.436, 0.6078, 0.8968], ["Al", 0.4517, 0.2361, 0.8816], ["Si", 0.791, 0.2915, 0.7993], ["N", 0.7161, 0.8421, 0.6342], ["O", 0.2936, 0.428, 0.7782], ["O", 0.2464, 0.6981, 0.6784], ["O", 0.0676, 0.0007, 0.6361], ["O", 0.5379, 0.5594, 0.6348], ["O", 0.1148, 0.8486, 0.9613], ["Si", 0.3412, 0.5401, 0.8032], ["Al", 0.2857, 0.7384, 0.9242], ["O", 0.9535, 0.8935, 0.9179], ["O", 0.6015, 0.987, 0.8661], ["N", 0.5774, 0.5521, 0.731], ["O", 0.0875, 0.8552, 0.8623], ["O", 0.6997, 0.5865, 0.8468], ["Si", 0.669, 0.9463, 0.6517], ["Al", 0.6399, 0.7336, 0.7149], ["O", 0.133, 0.7763, 0.7318], ["O", 0.9759, 0.1464, 0.7162], ["O", 0.0921, 0.5843, 0.8619], ["O", 0.5442, 0.1704, 0.6843], ["Al", 0.3062, 0.8931, 0.7395], ["Al", 0.5635, 0.8466, 0.9409], ["Si", 0.1145, 0.2504, 0.6976], ["O", 0.1286, 0.3522, 0.9621], ["O", 0.2901, 0.3353, 0.6291], ["Al", 0.5525, 0.5244, 0.7717], ["O", 0.979, 0.6856, 0.8193], ["O", 0.6846, 0.6992, 0.6818], ["O", 0.5909, 0.0064, 0.9637], ["Al", 0.8532, 0.5319, 0.658], ["O", 0.7161, 0.9084, 0.9135], ["O", 0.9736, 0.9814, 0.9672], ["Al", 0.595, 0.0552, 0.8317], ["Si", 0.1493, 0.7831, 0.6676], ["Si", 0.393, 0.4418, 0.6518], ["O", 0.0163, 0.3999, 0.9166], ["O", 0.5393, 0.7071, 0.8715], ["Al", 0.6587, 0.6505, 0.9406], ["O", 0.7769, 0.0365, 0.6768], ["O", 0.4562, 0.386, 0.6773], ["O", 0.2205, 0.575, 0.8103], ["O", 0.2247, 0.8073, 0.823], ["O", 0.6968, 0.5433, 0.7894], ["Al", 0.5763, 0.6422, 0.8368], ["O", 0.9786, 0.4871, 0.6424], ["N", 0.6792, 0.3591, 0.7388], ["N", 0.9952, 0.6674, 0.6815], ["Al", 0.5517, 0.0939, 0.7144], ["N", 0.4338, 0.9063, 0.7144], ["O", 0.46, 0.2829, 0.9175], ["O", 0.837, 0.7028, 0.9592], ["O", 0.3909, 0.4517, 0.8884]]}, "structure_after_r2scan": {"lattice_angstrom": [[9.567, 5.524, 0.0], [-9.567, 5.524, 0.0], [0.0, 0.0, 46.947]], "sites_fractional": [["Ga", 0.0125, 0.5026, 0.6028], ["Ga", 0.1687, 0.832, 0.5972], ["Ga", 0.0077, 0.0028, 0.5985], ["Ga", 0.1795, 0.3439, 0.598], ["Ga", 0.3208, 0.6555, 0.5963], ["Ga", 0.3316, 0.1691, 0.6008], ["Ga", 0.5034, 0.504, 0.5936], ["Ga", 0.6712, 0.833, 0.5953], ["Ga", 0.5135, 0.0049, 0.5974], ["Ga", 0.6712, 0.3413, 0.5993], ["Ga", 0.8384, 0.6678, 0.5963], ["Ga", 0.8218, 0.1597, 0.596], ["N", 0.1632, 0.6659, 0.5823], ["N", 0.3403, 0.002, 0.5861], ["N", 0.1693, 0.1682, 0.5836], ["N", 0.3406, 0.5043, 0.5809], ["N", 0.4965, 0.8282, 0.5851], ["N", 0.501, 0.3334, 0.5852], ["N", 0.6729, 0.6675, 0.5821], ["N", 0.8389, 0.0033, 0.5838], ["N", 0.6681, 0.177, 0.5825], ["N", 0.8413, 0.5019, 0.5854], ["N", 0.0024, 0.8348, 0.5839], ["N", 0.9987, 0.3283, 0.5871], ["Ga", 0.1651, 0.6659, 0.542], ["Ga", 0.3343, 0.0006, 0.5436], ["Ga", 0.1674, 0.1668, 0.5429], ["Ga", 0.3337, 0.5003, 0.5409], ["Ga", 0.4982, 0.8319, 0.5428], ["Ga", 0.4997, 0.3317, 0.5431], ["Ga", 0.668, 0.6668, 0.5413], ["Ga", 0.8357, 0.0013, 0.5422], ["Ga", 0.6667, 0.1687, 0.5416], ["Ga", 0.8353, 0.5, 0.5436], ["Ga", 0.0004, 0.8337, 0.5425], ["Ga", 0.0004, 0.3337, 0.5438], ["N", 0.0, 0.5, 0.5287], ["N", 0.1667, 0.8333, 0.5287], ["N", 0.0, 0.0, 0.5287], ["N", 0.1667, 0.3333, 0.5287], ["N", 0.3333, 0.6667, 0.5287], ["N", 0.3333, 0.1667, 0.5287], ["N", 0.5, 0.5, 0.5287], ["N", 0.6667, 0.8333, 0.5287], ["N", 0.5, 0.0, 0.5287], ["N", 0.6667, 0.3333, 0.5287], ["N", 0.8333, 0.6667, 0.5287], ["N", 0.8333, 0.1667, 0.5287], ["Ga", 0.0, 0.5, 0.487], ["Ga", 0.1667, 0.8333, 0.487], ["Ga", 0.0, 0.0, 0.487], ["Ga", 0.1667, 0.3333, 0.487], ["Ga", 0.3333, 0.6667, 0.487], ["Ga", 0.3333, 0.1667, 0.487], ["Ga", 0.5, 0.5, 0.487], ["Ga", 0.6667, 0.8333, 0.487], ["Ga", 0.5, 0.0, 0.487], ["Ga", 0.6667, 0.3333, 0.487], ["Ga", 0.8333, 0.6667, 0.487], ["Ga", 0.8333, 0.1667, 0.487], ["N", 0.1667, 0.6667, 0.4734], ["N", 0.3333, 1.0, 0.4734], ["N", 0.1667, 0.1667, 0.4734], ["N", 0.3333, 0.5, 0.4734], ["N", 0.5, 0.8333, 0.4734], ["N", 0.5, 0.3333, 0.4734], ["N", 0.6667, 0.6667, 0.4734], ["N", 0.8333, 1.0, 0.4734], ["N", 0.6667, 0.1667, 0.4734], ["N", 0.8333, 0.5, 0.4734], ["N", 0.0, 0.8333, 0.4734], ["N", 1.0, 0.3333, 0.4734], ["Ga", 0.1667, 0.6667, 0.4317], ["Ga", 0.3333, 1.0, 0.4317], ["Ga", 0.1667, 0.1667, 0.4317], ["Ga", 0.3333, 0.5, 0.4317], ["Ga", 0.5, 0.8333, 0.4317], ["Ga", 0.5, 0.3333, 0.4317], ["Ga", 0.6667, 0.6667, 0.4317], ["Ga", 0.8333, 1.0, 0.4317], ["Ga", 0.6667, 0.1667, 0.4317], ["Ga", 0.8333, 0.5, 0.4317], ["Ga", 0.0, 0.8333, 0.4317], ["Ga", 1.0, 0.3333, 0.4317], ["N", 0.0, 0.5, 0.418], ["N", 0.1667, 0.8333, 0.418], ["N", 0.0, 0.0, 0.418], ["N", 0.1667, 0.3333, 0.418], ["N", 0.3333, 0.6667, 0.418], ["N", 0.3333, 0.1667, 0.418], ["N", 0.5, 0.5, 0.418], ["N", 0.6667, 0.8333, 0.418], ["N", 0.5, 0.0, 0.418], ["N", 0.6667, 0.3333, 0.418], ["N", 0.8333, 0.6667, 0.418], ["N", 0.8333, 0.1667, 0.418], ["Ga", 0.0, 0.5, 0.3764], ["Ga", 0.1667, 0.8333, 0.3764], ["Ga", 0.0, 0.0, 0.3764], ["Ga", 0.1667, 0.3333, 0.3764], ["Ga", 0.3333, 0.6667, 0.3764], ["Ga", 0.3333, 0.1667, 0.3764], ["Ga", 0.5, 0.5, 0.3764], ["Ga", 0.6667, 0.8333, 0.3764], ["Ga", 0.5, 0.0, 0.3764], ["Ga", 0.6667, 0.3333, 0.3764], ["Ga", 0.8333, 0.6667, 0.3764], ["Ga", 0.8333, 0.1667, 0.3764], ["N", 0.1667, 0.6667, 0.3627], ["N", 0.3333, 1.0, 0.3627], ["N", 0.1667, 0.1667, 0.3627], ["N", 0.3333, 0.5, 0.3627], ["N", 0.5, 0.8333, 0.3627], ["N", 0.5, 0.3333, 0.3627], ["N", 0.6667, 0.6667, 0.3627], ["N", 0.8333, 1.0, 0.3627], ["N", 0.6667, 0.1667, 0.3627], ["N", 0.8333, 0.5, 0.3627], ["N", 0.0, 0.8333, 0.3627], ["N", 1.0, 0.3333, 0.3627], ["H", 0.3333, 1.0, 0.341], ["H", 0.1667, 0.1667, 0.341], ["H", 0.3333, 0.5, 0.341], ["H", 0.5, 0.8333, 0.341], ["H", 0.6667, 0.6667, 0.341], ["H", 0.6667, 0.1667, 0.341], ["H", 0.8333, 0.5, 0.341], ["H", 0.0, 0.8333, 0.341], ["H", 1.0, 0.3333, 0.341], ["Ga", 0.9989, 0.4988, 0.0056], ["Ga", 0.1573, 0.8357, 0.9975], ["Ga", 0.9961, 0.9997, 0.0037], ["Ga", 0.1636, 0.3308, 0.9979], ["Ga", 0.3332, 0.6719, 0.9957], ["Ga", 0.3288, 0.1662, 0.0024], ["Ga", 0.5011, 0.4978, 0.0001], ["Ga", 0.6656, 0.8299, 0.0012], ["Ga", 0.5036, 0.9938, 0.9995], ["Ga", 0.6577, 0.3279, 0.0014], ["Ga", 0.8308, 0.6709, 0.9991], ["Ga", 0.8332, 0.171, 0.0004], ["N", 0.1651, 0.6693, 0.0117], ["N", 0.3331, 0.9964, 0.0116], ["N", 0.1629, 0.1686, 0.0149], ["N", 0.3323, 0.5017, 0.0104], ["N", 0.4964, 0.8279, 0.0142], ["N", 0.4989, 0.3336, 0.0157], ["N", 0.6654, 0.6625, 0.0147], ["N", 0.8272, 0.0031, 0.0142], ["N", 0.6655, 0.1668, 0.014], ["N", 0.8293, 0.499, 0.0114], ["N", 0.995, 0.8297, 0.0156], ["N", 0.9994, 0.3335, 0.0149], ["Ga", 0.169, 0.6693, 0.0547], ["Ga", 0.3335, 0.999, 0.0543], ["Ga", 0.1663, 0.1677, 0.0558], ["Ga", 0.3333, 0.5008, 0.0537], ["Ga", 0.4993, 0.8323, 0.0551], ["Ga", 0.4999, 0.334, 0.0563], ["Ga", 0.6666, 0.666, 0.0556], ["Ga", 0.8318, 0.0003, 0.0556], ["Ga", 0.6663, 0.166, 0.0554], ["Ga", 0.8315, 0.5005, 0.0553], ["Ga", 0.9995, 0.8323, 0.056], ["Ga", 0.0002, 0.3318, 0.0562], ["N", 0.0, 0.5, 0.069], ["N", 0.1667, 0.8333, 0.069], ["N", 0.0, 0.0, 0.069], ["N", 0.1667, 0.3333, 0.069], ["N", 0.3333, 0.6667, 0.069], ["N", 0.3333, 0.1667, 0.069], ["N", 0.5, 0.5, 0.069], ["N", 0.6667, 0.8333, 0.069], ["N", 0.5, 0.0, 0.069], ["N", 0.6667, 0.3333, 0.069], ["N", 0.8333, 0.6667, 0.069], ["N", 0.8333, 0.1667, 0.069], ["Ga", 0.0, 0.5, 0.1106], ["Ga", 0.1667, 0.8333, 0.1106], ["Ga", 0.0, 0.0, 0.1106], ["Ga", 0.1667, 0.3333, 0.1106], ["Ga", 0.3333, 0.6667, 0.1106], ["Ga", 0.3333, 0.1667, 0.1106], ["Ga", 0.5, 0.5, 0.1106], ["Ga", 0.6667, 0.8333, 0.1106], ["Ga", 0.5, 0.0, 0.1106], ["Ga", 0.6667, 0.3333, 0.1106], ["Ga", 0.8333, 0.6667, 0.1106], ["Ga", 0.8333, 0.1667, 0.1106], ["N", 0.1667, 0.6667, 0.1243], ["N", 0.3333, 1.0, 0.1243], ["N", 0.1667, 0.1667, 0.1243], ["N", 0.3333, 0.5, 0.1243], ["N", 0.5, 0.8333, 0.1243], ["N", 0.5, 0.3333, 0.1243], ["N", 0.6667, 0.6667, 0.1243], ["N", 0.8333, 1.0, 0.1243], ["N", 0.6667, 0.1667, 0.1243], ["N", 0.8333, 0.5, 0.1243], ["N", 0.0, 0.8333, 0.1243], ["N", 1.0, 0.3333, 0.1243], ["Ga", 0.1667, 0.6667, 0.166], ["Ga", 0.3333, 1.0, 0.166], ["Ga", 0.1667, 0.1667, 0.166], ["Ga", 0.3333, 0.5, 0.166], ["Ga", 0.5, 0.8333, 0.166], ["Ga", 0.5, 0.3333, 0.166], ["Ga", 0.6667, 0.6667, 0.166], ["Ga", 0.8333, 1.0, 0.166], ["Ga", 0.6667, 0.1667, 0.166], ["Ga", 0.8333, 0.5, 0.166], ["Ga", 0.0, 0.8333, 0.166], ["Ga", 1.0, 0.3333, 0.166], ["N", 0.0, 0.5, 0.1796], ["N", 0.1667, 0.8333, 0.1796], ["N", 0.0, 0.0, 0.1796], ["N", 0.1667, 0.3333, 0.1796], ["N", 0.3333, 0.6667, 0.1796], ["N", 0.3333, 0.1667, 0.1796], ["N", 0.5, 0.5, 0.1796], ["N", 0.6667, 0.8333, 0.1796], ["N", 0.5, 0.0, 0.1796], ["N", 0.6667, 0.3333, 0.1796], ["N", 0.8333, 0.6667, 0.1796], ["N", 0.8333, 0.1667, 0.1796], ["Ga", 0.0, 0.5, 0.2213], ["Ga", 0.1667, 0.8333, 0.2213], ["Ga", 0.0, 0.0, 0.2213], ["Ga", 0.1667, 0.3333, 0.2213], ["Ga", 0.3333, 0.6667, 0.2213], ["Ga", 0.3333, 0.1667, 0.2213], ["Ga", 0.5, 0.5, 0.2213], ["Ga", 0.6667, 0.8333, 0.2213], ["Ga", 0.5, 0.0, 0.2213], ["Ga", 0.6667, 0.3333, 0.2213], ["Ga", 0.8333, 0.6667, 0.2213], ["Ga", 0.8333, 0.1667, 0.2213], ["N", 0.1667, 0.6667, 0.2349], ["N", 0.3333, 1.0, 0.2349], ["N", 0.1667, 0.1667, 0.2349], ["N", 0.3333, 0.5, 0.2349], ["N", 0.5, 0.8333, 0.2349], ["N", 0.5, 0.3333, 0.2349], ["N", 0.6667, 0.6667, 0.2349], ["N", 0.8333, 1.0, 0.2349], ["N", 0.6667, 0.1667, 0.2349], ["N", 0.8333, 0.5, 0.2349], ["N", 0.0, 0.8333, 0.2349], ["N", 1.0, 0.3333, 0.2349], ["H", 0.3333, 1.0, 0.2566], ["H", 0.1667, 0.1667, 0.2566], ["H", 0.3333, 0.5, 0.2566], ["H", 0.5, 0.8333, 0.2566], ["H", 0.6667, 0.6667, 0.2566], ["H", 0.6667, 0.1667, 0.2566], ["H", 0.8333, 0.5, 0.2566], ["H", 0.0, 0.8333, 0.2566], ["H", 1.0, 0.3333, 0.2566], ["O", 0.5142, 0.8943, 0.8087], ["O", 0.4162, 0.0372, 0.8228], ["O", 0.8358, 0.6336, 0.7301], ["Al", 0.6825, 0.8852, 0.8696], ["Si", 0.6879, 0.4953, 0.722], ["O", 0.3449, 0.7315, 0.9584], ["O", 0.3658, 0.4773, 0.8341], ["O", 0.054, 0.9368, 0.8072], ["O", 0.1236, 0.7221, 0.9124], ["N", 0.8713, 0.012, 0.8737], ["Si", 0.9721, 0.8511, 0.9495], ["Al", 0.3934, 0.4797, 0.7063], ["O", 0.8011, 0.6484, 0.637], ["O", 0.3342, 0.1368, 0.6399], ["Si", 0.985, 0.0284, 0.793], ["Si", 0.5298, 0.2445, 0.7609], ["Si", 0.5179, 0.0173, 0.8942], ["O", 0.4955, 0.8315, 0.6634], ["Si", 0.7915, 0.0465, 0.711], ["O", 0.6469, 0.1381, 0.9116], ["O", 0.4427, 0.8731, 0.9139], ["O", 0.4386, 0.669, 0.7101], ["O", 0.9539, 0.1314, 0.9265], ["O", 0.1604, 0.1588, 0.6799], ["Si", 0.2781, 0.3553, 0.8605], ["Si", 0.8751, 0.9874, 0.9085], ["Al", 0.0333, 0.6921, 0.8812], ["N", 0.5068, 0.6494, 0.7966], ["O", 0.7447, 0.1633, 0.8234], ["O", 0.0627, 0.3437, 0.6797], ["Si", 0.9805, 0.6396, 0.718], ["Si", 0.3574, 0.8933, 0.8053], ["Si", 0.6998, 0.5158, 0.8793], ["O", 0.2331, 0.3301, 0.722], ["Si", 0.6856, 0.6902, 0.6488], ["Al", 0.9849, 0.1558, 0.8522], ["O", 0.2713, 0.5969, 0.9], ["Si", 0.4796, 0.3121, 0.949], ["O", 0.7046, 0.4603, 0.6876], ["O", 0.8604, 0.5666, 0.8818], ["O", 0.3173, 0.5029, 0.6727], ["Al", 0.0618, 0.5803, 0.8231], ["O", 0.1477, 0.7755, 0.6339], ["O", 0.6522, 0.0443, 0.6279], ["Si", 0.9891, 0.2794, 0.9394], ["O", 0.1893, 0.9369, 0.6771], ["O", 0.7165, 0.8955, 0.7259], ["Si", 0.185, 0.0588, 0.6574], ["O", 0.2071, 0.5307, 0.6253], ["O", 0.4193, 0.3018, 0.7661], ["O", 0.4111, 0.0602, 0.8827], ["O", 0.7251, 0.1449, 0.722], ["O", 0.3053, 0.2269, 0.859], ["O", 0.9547, 0.4825, 0.7251], ["O", 0.5446, 0.4785, 0.9611], ["Al", 0.8186, 0.326, 0.738], ["O", 0.6053, 0.353, 0.8717], ["O", 0.6081, 0.2792, 0.9616], ["O", 0.6861, 0.8229, 0.8347], ["Al", 0.5619, 0.3109, 0.6686], ["Al", 0.6476, 0.8425, 0.7994], ["O", 0.338, 0.2175, 0.9661], ["Si", 0.0729, 0.8327, 0.8276], ["O", 0.493, 0.6542, 0.9268], ["Al", 0.7754, 0.5447, 0.8167], ["O", 0.0954, 0.1168, 0.7676], ["O", 0.4367, 0.0937, 0.7444], ["O", 0.6398, 0.7801, 0.9641], ["Al", 0.1005, 0.4617, 0.8846], ["O", 0.0046, 0.1408, 0.817], ["Al", 0.6697, 0.1674, 0.9469], ["N", 0.1157, 0.3272, 0.8648], ["O", 0.8446, 0.2365, 0.961], ["O", 0.8566, 0.2841, 0.7714], ["O", 0.316, 0.8549, 0.7736], ["O", 0.8536, 0.4312, 0.8154], ["O", 0.8187, 0.9316, 0.785], ["O", 0.6759, 0.3702, 0.6386], ["Al", 0.2413, 0.2699, 0.7587], ["O", 0.6095, 0.2367, 0.7898], ["O", 0.6613, 0.581, 0.9065], ["Si", 0.3953, 0.7726, 0.6914], ["Al", 0.1353, 0.5027, 0.6601], ["Si", 0.4209, 0.599, 0.8964], ["Al", 0.4355, 0.2285, 0.8811], ["Si", 0.7709, 0.2778, 0.799], ["N", 0.7053, 0.8363, 0.6343], ["O", 0.3042, 0.4322, 0.7763], ["O", 0.2309, 0.6895, 0.6776], ["O", 0.0539, 0.9979, 0.6358], ["O", 0.529, 0.5545, 0.635], ["O", 0.1049, 0.8377, 0.9606], ["Si", 0.3282, 0.5366, 0.8029], ["Al", 0.2708, 0.7295, 0.9237], ["O", 0.9388, 0.8832, 0.9175], ["O", 0.5838, 0.9782, 0.8661], ["N", 0.5584, 0.5409, 0.7311], ["O", 0.0657, 0.8395, 0.8612], ["O", 0.6835, 0.579, 0.8466], ["Si", 0.6533, 0.9367, 0.6517], ["Al", 0.6239, 0.7236, 0.7154], ["O", 0.1195, 0.7688, 0.7316], ["O", 0.9594, 0.136, 0.7155], ["O", 0.0763, 0.5734, 0.8607], ["O", 0.5311, 0.1616, 0.6833], ["Al", 0.2939, 0.8865, 0.7393], ["Al", 0.5485, 0.8372, 0.9405], ["Si", 0.0984, 0.2414, 0.6974], ["O", 0.1195, 0.343, 0.9612], ["O", 0.2844, 0.3336, 0.6284], ["Al", 0.5204, 0.5083, 0.772], ["O", 0.9569, 0.6723, 0.8176], ["O", 0.6716, 0.6923, 0.6822], ["O", 0.5793, 0.9996, 0.9631], ["Al", 0.841, 0.5249, 0.6585], ["O", 0.7006, 0.8989, 0.9136], ["O", 0.971, 0.9766, 0.9666], ["Al", 0.574, 0.0467, 0.832], ["Si", 0.1333, 0.775, 0.6677], ["Si", 0.3834, 0.4364, 0.6519], ["O", 0.0023, 0.3898, 0.916], ["O", 0.5233, 0.6998, 0.8713], ["Al", 0.6466, 0.6436, 0.9399], ["O", 0.7586, 0.0269, 0.677], ["O", 0.4439, 0.3785, 0.6772], ["O", 0.1957, 0.5558, 0.808], ["O", 0.2025, 0.7936, 0.8215], ["O", 0.6645, 0.523, 0.7898], ["Al", 0.5619, 0.6372, 0.8365], ["O", 0.9668, 0.4806, 0.6424], ["N", 0.6603, 0.3472, 0.7385], ["N", 0.98, 0.6604, 0.682], ["Al", 0.5356, 0.0836, 0.7134], ["N", 0.4167, 0.8972, 0.7131], ["O", 0.4508, 0.2787, 0.917], ["O", 0.8268, 0.6972, 0.9589], ["O", 0.377, 0.4435, 0.8877]]}, "definitions": "The barrier for holes is the channel's valence edge less the insulator's, and that for electrons is the insulator's conduction edge less the channel's. By our own rule, the glass's valence edge passes over one filled level for every 20 anions, which in oxides usually puts it 0.2 to 0.7 eV under the highest, and with nitrogen can put it further. Its conduction edge passes over up to as many empty levels that are spread over fewer than ten atoms.", "run_times": ["r²SCAN and HSE06 on the channel's crystal (4 atoms): 11 s on 16 vCPUs (Intel Xeon).", "melt, quench and vibrations of the glass with PET-MAD, 6 runs (123 atoms): 2,632 to 2,763 s each on 4 vCPUs (AMD EPYC).", "r²SCAN relaxation of the glass in the DFT code, 6 runs (123 atoms): 181 to 323 s each on 16 vCPUs (AMD EPYC, Intel Xeon).", "levels of the glass in the DFT code, once with HSE06 and twice with dielectric-dependent PBE0, 6 runs (123 atoms): 155 to 327 s each on 16 vCPUs (AMD EPYC).", "melt and quench of the insulator on the channel with PET-MAD, 10 runs (305 atoms): 1,427 to 2,231 s each on 16 vCPUs (AMD EPYC).", "r²SCAN relaxation of the stack in the DFT code, 10 runs (395 atoms): 402 to 655 s each on 16 vCPUs (AMD EPYC, Intel Xeon)."]}